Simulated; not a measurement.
{"formula": "Li2In2SiS6", "space_group": "Cc", "property": "the band gap in LAK, TASK, mTASK or HLE17, semilocal stand-ins for a hybrid", "method": {"name": "a meta-GGA made for gaps, starting from the crystal as relaxed in r²SCAN", "program": "VASP 6.6.1", "settings": {"functional": "TASK"}, "run_in": "TASK", "in_general": "Each meta-GGA is self-consistent on the ground state's structure and magnetic order, without spin–orbit coupling. Against measured gaps, our mean signed errors for s–p semiconductors and for insulators over 4.5 eV were: TASK +0.1 and −0.5 eV, mTASK +0.4 and +0.5, LAK −0.2 and −2.4, HLE17 −0.3 and −1.7, and r²SCAN −0.6 and −2.5. All were low for oxides with empty d shells, and TASK averaged −0.7 in oxides and fluorides. VASP gives the levels, and our own scripts find the band edges. Any check in GPAW calls Libxc through a wrapper of our own for LAK and HLE17, and makes some of its PAW files afresh."}, "values": {"band_gap_in_TASK_in_eV": 3.58, "excess_of_the_least_direct_gap_over_the_band_gap_in_TASK_in_eV": 0}, "structure": {"cell": {"a": 12.17, "b": 7.077, "c": 12.15, "beta": 110.04}, "sites": [["Li", "4a", 0, 0.101, 0], ["Li", "4a", 0.2082, 0.2937, 0.6599], ["In", "4a", 0.0218, 0.4022, 0.3093], ["In", "4a", 0.344, 0.0694, 0.0046], ["Si", "4a", 0.2741, 0.2322, 0.2483], ["S", "4a", 0.0159, 0.2545, 0.4916], ["S", "4a", 0.2007, 0.2563, 0.0638], ["S", "4a", 0.2065, 0.0142, 0.7998], ["S", "4a", 0.2259, 0.4768, 0.3226], ["S", "4a", 0.3953, 0.2293, 0.6189], ["S", "4a", 0.4587, 0.2428, 0.3046]], "relaxed_in": "r²SCAN", "starting_structure": "a measured one from the Crystallography Open Database"}, "notes_on_the_results": {"notes": ["Band gap in TASK, by VASP, on the structure that r²SCAN gave: 3.58 eV, direct, at Γ.", "Band gap in r²SCAN itself, by our DFT code in the ground state: 2.65 eV, direct, at Γ."]}, "run_times": {"this_calculation": ["VASP, TASK ground state and band-edge search (22 atoms, 24 k-points): 16 min on 16 vCPUs (Intel Xeon)."]}}